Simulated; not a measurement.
{"formula": "MgZr3Zn4", "space_group": "I4/mmm", "property": "Bader charges", "method": {"name": "r²SCAN, with Bader's analysis of the density", "program": "our DFT code", "known_error": "In our tests on over 100 crystals, our DFT code's and VASP's mean charges of an element differed by 0.01 e in the median, and by about 0.3 e at most, in perchlorates, where our DFT code's match a calculation with all the electrons."}, "notes": ["Sites are numbered by element in the order of the structure's list, and are given only where an element's atoms differ by 0.05 e or more.", "A Bader charge is not an oxidation state: in a salt it's usually smaller, and in an alloy it also counts how the atoms share the space.", "Our own script averages the atoms' charges, and gives any maximum of the density on a bond between two like atoms of a non-metal or metalloid to those atoms.", "Electrons between the atoms, as in an electride, count as an atom's unless the density has a maximum there."], "values": {"mean_charges_e": {"Mg": 1.55, "Zr": 1.09, "Zn": -1.21}, "charges_of_unlike_sites_e": {"Zr1": 1.14, "Zr2": 1.07}, "mean_basin_volumes_Å3": {"Mg": 6.0, "Zr": 17.0, "Zn": 21.5}}, "structure": {"cell": {"a": 4.588, "c": 13.595}, "sites": [["Mg", "2a", 0, 0, 0], ["Zr", "2b", 0, 0, 0.5], ["Zr", "4e", 0, 0, 0.2454], ["Zn", "8g", 0, 0.5, 0.1205]], "relaxed_in": "r²SCAN", "starting_structure": "a calculated one from the Alexandria database"}, "ground_state": {"method": "r²SCAN", "program": "our DFT code", "energy_above_hull_meV_per_atom": 12, "magnetic_order": "none"}, "run_times": {"this_property": ["Our DFT code, r²SCAN single point with Bader charges (8 atoms, 800 k-points): 20 s on 4 vCPUs (AMD EPYC)."]}}